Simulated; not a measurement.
{"step": "Si–Si + H₂ → Si–H + H–Si", "site": "a vacancy of O", "place": "1.1 Å into the amorphous SiO₂ from interface 2, the N face, (000-1), of Al₀.₂₅Ga₀.₇₅N under SiO₂", "stack": "SiO₂ on the polar faces of Al₀.₂₅Ga₀.₇₅N", "series": ["the reactions of one O vacancy (at O246, a vacancy of O) in a stack of SiO₂ on the polar faces of Al₀.₂₅Ga₀.₇₅N, by the reagent"], "model": "The clean cell has 266 atoms and is 11.5 × 11.5 Å in the plane. It repeats 12 Å of Al₀.₂₅Ga₀.₇₅N and 13 Å of amorphous SiO₂, with no vacuum. In the plane the Al₀.₂₅Ga₀.₇₅N has r²SCAN's lattice constant of GaN (a = 3.184 Å). About a quarter of each plane's cations are Al, at random, but its band edges are an ordered alloy's. The film is one small, fully bonded network of about 2.3 g/cm³, which stands in for the glass. Interface 1 has nine Ga–O and three Al–O bonds to the film. Interface 2 has seven N–Si and four N–Ga bonds to the film, with four Ga atoms in the film beside it. Both faces' bonding was chosen by counting electrons, to fill every bond and to offset the crystal's polarisation. The cell has one threefold Al atom and three threefold O atoms. The cell began with the bonds of a model of SiO₂ on the polar faces of GaN. That is one of 48 networks that were annealed by switching bonds under a model of springs, with six H atoms on chosen sorts of site. The learned potential PET-MAD relaxed the lowest, and r²SCAN chose among eight for a low energy, a clean gap, a small field in the channel and a usual density. The cell was aged until 47 anneals and pushes with PET-MAD proposed nothing that r²SCAN put 0.01 eV lower. r²SCAN then relaxed its atoms and its period. A real interface has many local structures, and this is only one.", "method": "Plane-wave PAW DFT in our DFT code, with waves that fade out about a cutoff of 510 eV and end at 561, the one k-point (¼, ¼, ¼) and 0.01 eV of Gaussian smearing. A model of springs sketched routes for this step, with its possible partners and the sides from which they meet. A learned potential followed those, and proposed 2 routes. The meta-GGA r²SCAN took a single point at each one's top, and relaxed the ends of the lowest 1, with all atoms free in a fixed lattice. It ran a climbing-image nudged elastic band of five inner images on 1 of them. The screened hybrid HSE06 then relaxed that route's ends and band again. The values in the double range-separated hybrid HISS are single points on HSE06's structures. The values in r²SCAN+rVV10 and the GGA RPBE are single points on r²SCAN's structures. The periodic images of each stage's fitted dipole are removed by this study's own model of layered dielectrics. Every functional's start, top and end were solved with a search for lower electronic states. This is one step at one site of one model, and another mechanism can be lower. The energies have no vibrations, tunnelling or temperature.", "known_errors": "Against 10 measured activation energies of H₂'s reaction with dangling bonds and of the H's loss, with zero-point terms, HSE06 was 0.35 eV off on average (16% of their size). That missed our marks, but beat predicting no change between like cases. The others' mean misses were: HISS 0.36 eV (17%), r²SCAN 0.39 eV (18%). At the Si and Ge of a channel, its barriers counted from H₂ in the gas were on average 0.33 eV too low (21%), and its energies to free an H atom 0.48 eV too high (18%). Some of the measured barriers count from H₂ dissolved in the oxide, which could move that first error by 0.1 eV (6%) either way. Those are all in Si, SiGe, SiC or SiO₂, and no other material's, passivant's or step's energy was checked. In 162 cases drawn at random, a wider search from another seed found a top over 0.1 eV lower in r²SCAN for 11, by up to 1.05 eV (65% of its barrier). In 124 cases, VASP's r²SCAN barrier on the same structures differed by 0.01 eV on average (0.9%). A site alone was relaxed once from the clean stack's structure, with no search for lower forms. ", "conventions": "The reaction energy is the end's less the start's. Each is this route's own local minimum, with the reactants or the products side by side, and their lowest form can lie well under it. Atoms keep their numbers in the clean stack, but for added ones and the site's own H, which follow those, and z runs across the layers. Each near atom is given in one periodic image, so a bond may cross the cell's edge. An IAO charge is an atom's charge in our DFT code's intrinsic atomic orbitals.", "bonds_in_HSE06": {"broken": ["Si206–Si209", "H267–H268"], "formed": ["Si206–H267", "Si209–H268"]}, "barrier_eV": {"HSE06": 2.49, "HISS": 2.63, "r²SCAN": 2.42, "r²SCAN+rVV10": 2.42, "RPBE": 2.5}, "reverse_barrier_eV": {"HSE06": 1.84, "HISS": 2.07, "r²SCAN": 1.77, "r²SCAN+rVV10": 1.75, "RPBE": 1.57}, "reaction_energy_eV": {"HSE06": 0.65, "HISS": 0.57, "r²SCAN": 0.65, "r²SCAN+rVV10": 0.66, "RPBE": 0.92}, "eV over the neutral site alone and H₂ in the gas": {"start": {"HSE06": 0.05, "HISS": 0.02, "r²SCAN": -0.01, "r²SCAN+rVV10": -0.11, "RPBE": 0.23}, "top": {"HSE06": 2.54, "HISS": 2.65, "r²SCAN": 2.41, "r²SCAN+rVV10": 2.31, "RPBE": 2.72}, "end": {"HSE06": 0.7, "HISS": 0.58, "r²SCAN": 0.64, "r²SCAN+rVV10": 0.56, "RPBE": 1.15}}, "agreement_of_the_functionals": {"spread_of_the_barrier": "0.21 eV, or 8% of HSE06's barrier", "all_give_the_reaction_energy_one_sign": true}, "paths": {"HSE06": {"distance_along_it_angstrom": [0.0, 0.65, 2.08, 3.09, 4.33, 5.31, 6.21], "uncorrected_energy_eV": [0.0, 0.02, 0.21, 0.66, 2.49, 0.82, 0.65], "lengths_angstrom": {"Si206–Si209": [2.36, 2.36, 2.38, 2.42, 2.73, 3.19, 3.28], "Si206–H267": [2.85, 2.84, 2.87, 2.53, 1.86, 1.43, 1.41], "Si209–H268": [3.25, 2.97, 2.57, 2.3, 1.67, 1.48, 1.48], "H267–H268": [0.74, 0.74, 0.74, 0.74, 1.05, 1.72, 1.61]}}, "r²SCAN": {"distance_along_it_angstrom": [0.0, 0.91, 1.81, 2.99, 4.46, 5.9, 7.45], "uncorrected_energy_eV": [0.0, 0.04, 0.0, 0.07, 0.5, 2.42, 0.65], "lengths_angstrom": {"Si206–Si209": [2.37, 2.37, 2.37, 2.37, 2.41, 2.73, 3.29], "Si206–H267": [2.83, 3.43, 2.83, 2.89, 2.61, 1.86, 1.41], "Si209–H268": [3.23, 3.09, 3.18, 2.78, 2.43, 1.68, 1.47], "H267–H268": [0.74, 0.74, 0.74, 0.74, 0.74, 1.07, 1.61]}}}, "hydrogen's_vibrations_in_r²SCAN": {"moving_atoms_with_all_others_held": ["H267", "H268"], "harmonic_modes_per_cm": {"start": [130, 208, 215, 335, 386, 4396], "top": ["1200i", 643, 1117, 1157, 1631, 1877], "end": [614, 747, 900, 1168, 2195, 2665], "H₂ in the gas": [4437]}, "zero_point_energy_to_add_eV": {"barrier": {"H": 0.047, "D": 0.033}, "top_over_H₂_in_the_gas": {"H": 0.12, "D": 0.09}, "reverse_barrier": {"H": -0.116, "D": -0.082}, "reaction_energy": {"H": 0.162, "D": 0.115}}}, "rates": {"about": "Estimates as (kT/h) exp(−barrier/kT), with any zero-point term above, and with no entropy or tunnelling. They are for atoms that already lie as at that end, so the supply of a reactant isn't in them. A barrier under 0.15 eV has none, nor has a path with no top between its ends, or an end that is held or that lies over a dip. The isotope ratio is from the harmonic partition functions of the modes above. An error of 0.1 eV is a factor of 18 at 125 °C, and of 6 at 400 °C.", "forward at 125 °C": {"log10_per_second": {"HSE06": -19.2, "HISS": -21.0, "r²SCAN": -18.3, "r²SCAN+rVV10": -18.3, "RPBE": -19.3}, "spread_in_decades": 2.7, "rate_over_that_with_D_for_every_moving_H": 1.7}, "forward at 400 °C": {"log10_per_second": {"HSE06": -5.8, "HISS": -6.9, "r²SCAN": -5.3, "r²SCAN+rVV10": -5.3, "RPBE": -5.9}, "spread_in_decades": 1.6, "rate_over_that_with_D_for_every_moving_H": 1.9}, "reverse at 125 °C": {"log10_per_second": {"HSE06": -8.9, "HISS": -11.8, "r²SCAN": -8.0, "r²SCAN+rVV10": -7.8, "RPBE": -5.5}, "spread_in_decades": 6.3, "rate_over_that_with_D_for_every_moving_H": 3.0}, "reverse at 400 °C": {"log10_per_second": {"HSE06": 0.2, "HISS": -1.5, "r²SCAN": 0.8, "r²SCAN+rVV10": 0.9, "RPBE": 2.3}, "spread_in_decades": 3.8, "rate_over_that_with_D_for_every_moving_H": 2.1}}, "electrons_in_HSE06": {"gap of Al₀.₂₅Ga₀.₇₅N, eV": 3.72, "start": {"iao_charges": {"H267": 0.0, "H268": 0.01, "Si206": 1.24, "Si209": 1.31}, "localised orbitals over the valence edge of Al₀.₂₅Ga₀.₇₅N": [{"eV": 0.58, "spin": "both", "filling": 1.0, "largest_shares": {"Si206": 0.2, "O170": 0.18, "Si209": 0.17, "O160": 0.08}}]}, "top": {"iao_charges": {"H267": 0.04, "H268": -0.12, "Si206": 1.2, "Si209": 1.44}, "localised orbitals over the valence edge of Al₀.₂₅Ga₀.₇₅N": [{"eV": 1.83, "spin": "both", "filling": 1.0, "largest_shares": {"H268": 0.24, "Si206": 0.19, "H267": 0.15, "O160": 0.06}}]}, "end": {"iao_charges": {"H267": -0.18, "H268": -0.22, "Si206": 1.46, "Si209": 1.47}, "localised orbitals over the valence edge of Al₀.₂₅Ga₀.₇₅N": [{"eV": 0.24, "spin": "both", "filling": 1.0, "largest_shares": {"H267": 0.19, "H268": 0.19, "O160": 0.12, "O162": 0.11}}]}}, "ends_in_HSE06": {"start": [{"atom": "H267", "bonds_angstrom": {"H268": 0.745}}, {"atom": "H268", "bonds_angstrom": {"H267": 0.745}}, {"atom": "Si206", "bonds_angstrom": {"O160": 1.574, "O251": 1.667, "N11": 1.801, "Si209": 2.362}, "bond_angles_degrees": [101.4, 102.5, 103.4, 107.3, 114.8, 125.0]}, {"atom": "Si209", "bonds_angstrom": {"O162": 1.591, "O170": 1.592, "N5": 1.822, "Si206": 2.362}, "bond_angles_degrees": [96.0, 98.6, 105.6, 112.3, 113.0, 130.7]}], "end": [{"atom": "H267", "bonds_angstrom": {"Si206": 1.411}}, {"atom": "H268", "bonds_angstrom": {"Si209": 1.475}}, {"atom": "Si206", "bonds_angstrom": {"H267": 1.411, "O160": 1.564, "O251": 1.643, "N11": 1.778}, "bond_angles_degrees": [104.5, 104.7, 105.4, 106.4, 114.5, 119.9]}, {"atom": "Si209", "bonds_angstrom": {"H268": 1.475, "O170": 1.586, "O162": 1.603, "N5": 1.812}, "bond_angles_degrees": [97.4, 105.9, 107.1, 110.9, 115.2, 118.9]}]}, "near_atoms_in_HSE06_angstrom": {"start": {"H268": [1.54, 0.26, -1.45], "H267": [1.95, 0.87, -1.31], "Si209": [0.54, -0.72, 1.48], "O162": [-0.93, -0.73, 0.87], "O170": [1.47, -1.83, 0.82], "O249": [-0.35, 2.34, -0.18], "O164": [-2.61, 1.42, 0.97], "Si179": [-1.3, 2.32, 1.15], "Si206": [2.18, 0.97, 1.53], "Ga161": [-2.67, -0.39, 1.3], "N5": [0.32, -0.95, 3.28], "O160": [2.02, 2.4, 0.89], "N6": [-0.72, 2.12, 2.95], "O251": [3.53, 0.13, 1.05], "O215": [0.47, -0.55, -3.69], "Ga21": [-1.07, 0.33, 3.82], "Ga169": [3.15, -2.31, 1.3], "N11": [2.44, 1.21, 3.3], "Al23": [2.04, -0.54, 3.96], "H175": [-1.95, -3.36, 2.36], "Ga24": [1.1, 2.58, 3.75], "Ga18": [-0.19, -2.71, 3.94], "Ga157": [2.1, 4.17, 1.16], "O232": [3.01, 0.11, -3.92], "Si192": [5.07, 0.66, 1.29], "O255": [4.8, 2.24, 1.16], "O257": [5.01, 0.34, -2.13], "Ga27": [4.23, 1.81, 3.85]}, "top, those over 0.1 Å from the start": {"H268": [0.0, 0.0, 0.0], "H267": [0.69, 0.46, 0.64], "Si209": [0.34, -0.96, 1.33], "O162": [-1.14, -1.55, 1.13], "O170": [1.53, -1.78, 0.69], "O249": [-0.27, 2.52, -0.13], "O164": [-2.32, 1.16, 0.87], "Ga161": [-2.68, -0.58, 1.31], "O160": [2.15, 2.42, 0.85]}, "end, those over 0.1 Å from the start": {"H268": [-0.32, 0.26, 0.96], "H267": [1.26, 0.5, 1.15], "Si209": [0.09, -1.09, 1.41], "O162": [-1.31, -1.83, 1.13], "O170": [1.41, -1.66, 0.74], "O249": [-0.28, 2.43, -0.15], "O164": [-2.44, 1.15, 0.88], "Si179": [-1.26, 2.2, 1.16], "Si206": [2.45, 1.18, 1.47], "Ga161": [-2.72, -0.63, 1.3], "O160": [2.31, 2.57, 0.77], "O251": [3.66, 0.17, 1.02], "Ga169": [3.04, -2.27, 1.3], "Al23": [2.0, -0.52, 3.87], "Ga157": [2.17, 4.31, 1.14], "Si192": [5.18, 0.69, 1.31]}}, "run_times": ["r²SCAN relaxation in our DFT code (266 atoms): 43 s on 16 vCPUs (AMD EPYC).", "r²SCAN single point with a search for lower states in our DFT code, 5 runs (265 to 267 atoms): 125 to 1,121 s each on 16 vCPUs (AMD EPYC, Intel Xeon).", "sketches of the reaction's routes from a model of springs: 5 s on 2 vCPUs (AMD EPYC).", "searches for saddles and their ends with a learned potential, and not DFT (267 atoms): 47 s on one shared H100.", "r²SCAN single point in our DFT code, 2 runs (267 atoms): 62 to 91 s each on 16 vCPUs (AMD EPYC, Intel Xeon).", "r²SCAN relaxation of a reaction's end in our DFT code, 3 runs (265 to 267 atoms): 132 to 183 s each on 16 vCPUs (AMD EPYC, Intel Xeon).", "r²SCAN elastic band in our DFT code (267 atoms): 3,373 s on 16 vCPUs (Intel Xeon).", "HSE06 relaxation in our DFT code (266 atoms): 25 s on one H100.", "HSE06 single point with a search for lower states in our DFT code (266 atoms): 35 s on one H200.", "HSE06 relaxation of a reaction's end in our DFT code, 3 runs (265 to 267 atoms): 331 to 684 s each on 16 vCPUs (AMD EPYC, Intel Xeon).", "HSE06 elastic band in our DFT code (267 atoms): 2,923 s on 32 vCPUs (AMD EPYC).", "HSE06 single point with a search for lower states in our DFT code, 4 runs (265 to 267 atoms): 802 to 1,411 s each on 32 vCPUs (AMD EPYC, Intel Xeon).", "HISS single point with a search for lower states in our DFT code, 4 runs (265 to 267 atoms): 740 to 923 s each on 32 vCPUs (AMD EPYC).", "HISS single point with a search for lower states in our DFT code (266 atoms): 73 s on one H100.", "RPBE single point with a search for lower states in our DFT code, 5 runs (265 to 267 atoms): 88 to 428 s each on 16 vCPUs (AMD EPYC, Intel Xeon).", "r²SCAN+rVV10 single point with a search for lower states in our DFT code, 5 runs (265 to 267 atoms): 160 to 465 s each on 16 vCPUs (AMD EPYC, AMD EPYC 9755, Intel Xeon).", "r²SCAN displacements of hydrogen in our DFT code, 3 runs (267 atoms): 321 to 491 s each on 16 vCPUs (AMD EPYC, Intel Xeon 6975P-C)."]}